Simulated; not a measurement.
{"formula": "CrPd2Cu2", "space_group": "C2/m", "property": "plasma frequency and Fermi velocity", "method": {"name": "r²SCAN", "program": "The DFT code and BoltzTraP2 26.3.1", "known_error": "In our tests on 28 metals, its plasma frequencies missed the measured ones by 13% in the median and were mostly too high, most of all in the magnets Fe and FeSn, at 1.7 and 2.6 times the measured."}, "notes": ["The sums over the Fermi surface are at 300 K, without spin–orbit coupling. The plasma frequency is Drude's, unscreened. All electrons are taken to have one mean free path λ, which isn't calculated. Correlations that make electrons heavier are left out.", "These are the figures of the magnetic order that is given, and can change much with that order.", "The remaining notes are on the crystal's structure and ground state.", "r²SCAN puts the magnetic metals Cr, Fe and Co too low in energy beside many of their compounds, so one that has been made can seem unstable, most of all where that element is among its competing phases.", "r²SCAN can give a metal moments that are too large, or that the real one lacks, and can choose the wrong order."], "caution": "Some of these results are doubtful; see the notes after them.", "structure": {"cell": {"a": 8.373, "b": 3.793, "c": 5.952, "beta": 134.15}, "sites": [["Cr", "2a", 0, 0, 0], ["Pd", "4i", 0.409, 0, 0.2037], ["Cu", "4i", 0.1954, 0, 0.5944]], "relaxed_in": "r²SCAN", "starting_structure": "a calculated one from the Alexandria database"}, "values": {"plasma_frequency_eV": 3.78, "rms_fermi_velocity_1e5_m_per_s": 4.34, "resistivity_times_mean_free_path_1e-16_ohm_m2": 16.1, "lowest_plasma_frequency_eV": 2.95, "highest_plasma_frequency_eV": 4.49, "resistivity_times_mean_free_path_along_best_axis_1e-16_ohm_m2": 11.8, "resistivity_times_mean_free_path_along_worst_axis_1e-16_ohm_m2": 24.7}, "ground_state": {"method": "r²SCAN", "program": "dft", "energy_above_hull_meV_per_atom": 41, "magnetic_order": "antiferromagnetic"}, "notes_on_the_results": {"notes": ["The plasma frequency is 4.49 eV at 16° from the normal to the ab plane, 3.75 along b and 2.95 at 16° from a, with a root mean square of 3.78. On their own k-mesh, these sums have 0.39 states per eV and atom at the Fermi level.", "The resistivity times λ is 11.8 × 10⁻¹⁶ Ω m² at 16° from the normal to the ab plane, 16.5 along b and 24.7 at 16° from a, with a harmonic mean of 16.1.", "A check of the slopes at some points suggests that the interpolation makes the plasma frequency about 4% too low.", "The remaining notes are on the crystal's structure and ground state.", "A non-collinear magnetic order, of which none was calculated, is likely to be lower."]}, "run_times": {"this_property": ["r²SCAN single point with band energies, 98 runs (20 atoms, 360 k-points, spin-polarised): from 59 s (bands at 215 k-points) to 7.3 min (bands at 229 k-points) on 16 vCPUs, summing to 4.3 h.", "BoltzTraP2, band interpolation and Boltzmann transport, 4 runs (20 atoms): from 6 s (22 bands, 216 irreducible k-points) to 24 s (22 bands, 1,507 irreducible k-points) on 4 vCPUs (AMD EPYC), summing to 49 s.", "BoltzTraP2, band interpolation and Boltzmann transport, 2 runs (20 atoms, 22 bands): 2.6 min (4,578 irreducible k-points) and 25 min (13,015 irreducible k-points) on 32 vCPUs.", "Together these used 83 vCPU-hours."]}}